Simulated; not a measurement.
{"formula": "Tl4VF7", "space_group": "C2/m", "property": "Bader charges", "method": {"name": "r²SCAN+U (U = 1 eV on V), with Bader's analysis of the density", "program": "our DFT code", "known_error": "In our tests on over 100 crystals, our DFT code's and VASP's mean charges of an element differed by 0.01 e in the median, and by about 0.3 e at most, in perchlorates, where our DFT code's match a calculation with all the electrons."}, "notes": ["A Bader charge is not an oxidation state: in a salt it's usually smaller, and in an alloy it also counts how the atoms share the space.", "Our own script averages the atoms' charges, and gives any maximum of the density on a bond between two like atoms of a non-metal or metalloid to those atoms.", "The values leave out spin–orbit coupling.", "The remaining notes are on the crystal's structure and ground state.", "In our tests on five chlorides and bromides, the gap in r²SCAN with a U was up to 1.5 eV too narrow. We have tested no fluoride, whose gap may be several eV too narrow.", "r²SCAN+U can choose the wrong magnetic order, or give one to a crystal that really has none."], "caution": "The crystal's structure or ground state is in some doubt; see the notes after the results.", "values": {"mean_charges_e": {"Tl": 0.84, "V": 2.11, "F": -0.78}, "mean_basin_volumes_Å3": {"Tl": 30.2, "V": 7.7, "F": 14.7}}, "structure": {"cell": {"a": 18.573, "b": 3.994, "c": 6.384, "beta": 100.45}, "sites": [["Tl", "4i", 0.3074, 0, 0.8122], ["Tl", "4i", 0.4123, 0, 0.3738], ["V", "2a", 0, 0, 0], ["F", "2b", 0, 0.5, 0], ["F", "4i", 0.0388, 0, 0.2979], ["F", "4i", 0.0977, 0, 0.9343], ["F", "4i", 0.2803, 0, 0.175]], "relaxed_in": "r²SCAN+U (U = 1 eV on V)", "starting_structure": "a calculated one from the Alexandria database"}, "ground_state": {"method": "r²SCAN+U", "program": "our DFT code", "energy_above_hull_meV_per_atom": 17, "magnetic_order": "antiferromagnetic"}, "notes_on_the_results": {"notes": ["The remaining notes are on the crystal's structure and ground state.", "The crystal's relaxation moved far from the starting structure."]}, "run_times": {"this_property": ["Our DFT code, r²SCAN+U single point with Bader charges (24 atoms, 100 k-points, spin-polarised): 41 s on 16 vCPUs (AMD EPYC)."]}}